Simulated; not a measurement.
{"formula": "MnSe2", "space_group": "Pa-3", "property": "relaxed structure and ground state", "method": {"name": "vdW-DF2", "program": "VASP 6.6.1", "in_general": "The crystal is relaxed with density functional theory in VASP, a plane-wave PAW code, using vdW-DF2, a nonlocal van der Waals functional, with spin. DFT starts from a learned potential's guess (PET-MAD or PET-OMat) where that lies near the starting structure, and from the starting structure too where the guess goes far. A few collinear magnetic orders are tried wherever a moment survives, and the relaxation keeps the starting symmetry unless such an order lowers it. All this is at 0 K, for perfectly ordered crystals, without zero-point energy, spin–orbit coupling or a Hubbard U. VASP gives the energies, forces and stresses, and our own optimiser moves the atoms and the cell, with the stress corrected for the finite cutoff.", "caveats": ["This functional's exchange is a GGA's, which makes a magnetic insulator's gap far too narrow, or closes it. In our test rev-vdW-DF2 gave NiCl₂ 1.0 eV, where HSE06 gave 4.2."]}, "notes": ["This functional's exchange is a GGA's, which makes a magnetic insulator's gap far too narrow, or closes it. In our test rev-vdW-DF2 gave NiCl₂ 1.0 eV, where HSE06 gave 4.2."], "structure": {"cell": {"a": 6.588}, "sites": [["Mn", "4a", 0, 0, 0], ["Se", "8c", 0.3902, 0.3902, 0.3902]], "relaxed_in": "vdW-DF2", "starting_structure": "a measured one from the Crystallography Open Database", "before_relaxation": {"space_group": "Pa-3", "cell": {"a": 6.417}, "sites": [["Mn", "4a", 0, 0, 0], ["Se", "8c", 0.393, 0.393, 0.393]]}}, "values": {"volume_Å3_per_atom": 23.83, "density_g_per_cm3": 4.94, "formation_energy_eV_per_atom": -0.333, "band_gap_eV": 0.23, "least_direct_gap_eV": 0.48, "magnetic_order": "antiferromagnetic", "net_spin_moment_μB_per_formula_unit": 0.0, "largest_atomic_spin_moment_μB": 4.15}, "measured": ["Measured at an unlisted temperature: a = 6.417 Å (Elliott, Journal of the American Chemical Society, 1937; COD 1010097). Cells that old were often given in kX units, and so may be 0.2% too short. The relaxed volume is 8.2% larger. In the measured cell, the relaxed fractional coordinates put every atom within 0.04 Å of its measured place."], "notes_on_the_results": {"notes": ["Relaxed MnSe₂: space group Pa-3, 12 atoms in the primitive cell, 23.83 Å³ per atom, 4.94 g/cm³", "Neighbours: Mn has 6 Se at 2.77 Å [MnSe₆ octahedron, angles 86 to 94°]. Se has 1 Se at 2.50 Å and 3 Mn at 2.77 Å.", "DFT ends in this structure both from the starting structure and from a learned potential's guess.", "Formation energy: −0.333 eV per atom, from antiferromagnetic γ-Mn (space group I4/mmm, not its usual form) and trigonal Se (space group P3_121).", "Magnetism: antiferromagnetic, with no net moment. Spins are opposed in 2/3 of the Mn–Mn pairs at 4.66 Å and in 1/3 at 6.59 Å. The moments within atomic spheres, whose radii are about 0.4 of each atom's shortest bond and so grow with it, are Mn ±4.15 μB.", "This is the lowest state found from 19 collinear starts. On one structure close to the final one, rougher runs with fewer k-points give the states these energies in meV per Mn, by the share of Mn–Mn pairs that are opposed: this order (2/3 at 4.66 Å and 1/3 at 6.59 Å), −154; 2/3 at 4.66 Å and none at 6.59 Å, −149; half at 4.66 Å and all at 6.59 Å, −131; 1/3 at 4.66 Å and 1/3 at 6.59 Å, −92; parallel, 0. With each relaxed and with the full k-points, this state lies 59 meV per Mn below parallel spins.", "This order strains the crystal by up to 0.2% and shifts atoms by up to 0.03 Å, which is averaged out in the structure above. Before that averaging, Mn has 6 Se at 2.73 to 2.79 Å.", "Band gap (vdW-DF2): 0.23 eV, indirect. The least direct gap is 0.48 eV. That is in the zone of the magnetic cell, which is twice as large as the crystal's primitive cell and folds its bands."]}, "run_times": {"this_calculation": ["VASP, vdW-DF2 single point, 35 runs (12 atoms): from 37 s (3×3×3 k-mesh, spin-polarised, light settings) to 5.8 min (256 k-points, spin-polarised) on 16 vCPUs, summing to 72 min.", "VASP, vdW-DF2 single point, 19 runs (24 atoms, spin-polarised): from 4.2 min (54 k-points, light settings) to 14 min (128 k-points) on 32 vCPUs, summing to 2.5 h.", "The learned potential PET-OMat, finite-difference Hessian to precondition DFT's relaxation, 14 runs: from 7 s to 11 s (both of those: 12 atoms) on 4 vCPUs (AMD EPYC), summing to 2.1 min.", "VASP, vdW-DF2 relaxation, 11 runs (12 atoms, spin-polarised): from 4.2 min (5×5×5 k-mesh, 3 steps) to 70 min (5×5×5 k-mesh, 13 steps) on 16 vCPUs, summing to 2.5 h.", "VASP, vdW-DF2 relaxation, 4 runs (24 atoms, spin-polarised): from 8.1 min (18 k-points, 3 steps) to 54 min (48 k-points, 8 steps) on 32 vCPUs (Intel Xeon), summing to 2.0 h.", "VASP, vdW-DF2 single point with band energies (24 atoms, 128 k-points, bands at 131 k-points, spin-polarised): 40 min on 32 vCPUs (Intel Xeon).", "Together these used 224 vCPU-hours."]}}